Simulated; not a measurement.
{"formula": "Ca3In2As4", "space_group": "Pnnm", "property": "surface energy and band edges", "of": {"face": "(1 1 0)", "termination": "As, with In at 0.29 Å, Ca at 0.76 Å and As at 1.74 Å beneath it as cut"}, "method": {"name": "r²SCAN+rVV10 on a slab, with HSE06 for the band edges that are marked so", "program": "dft", "known_error": "In our tests on ten faces, ionisation energies were on average 0.4 eV off in HSE06 and 0.8 in r²SCAN, and up to 1.1 and 1.7 too low (MgO), and seven faces' affinities 0.3 and 0.4 eV off on average, and up to 0.9 and 1.2; the surface energy is untested."}, "notes": ["The cut isn't flat, but goes round some atoms.", "The cut breaks 8.0 Ca–As (3.17 to 3.37 Å) and 5.3 In–As (2.64 to 2.68 Å) bonds per nm², for the two new faces together.", "The slab is bare and stoichiometric. A learned potential (PET-OMat) chose its cut and starting positions, from which r²SCAN+rVV10 relaxed it, with its middle held. A reconstruction may have been missed."], "caution": "The crystal's structure or ground state is in some doubt; see the notes after the results.", "structure": {"cell": {"a": 6.606, "b": 16.095, "c": 4.314}, "sites": [["Ca", "2a", 0, 0, 0], ["Ca", "4g", 0.2779, 0.1954, 0], ["In", "4g", 0.14, 0.4117, 0], ["As", "4g", 0.2289, 0.827, 0], ["As", "4g", 0.2576, 0.5708, 0]], "relaxed_in": "r²SCAN+rVV10", "starting_structure": "a calculated one from the Materials Project", "slab": {"atoms": 54, "thickness_A": 18.3, "surface_cell": {"a": 4.31, "b": 17.4, "gamma": 90.0}}}, "values": {"surface_energy_J_per_m2": 0.82, "ionisation_energy_eV": 4.51, "electron_affinity_eV": 3.85, "ionisation_energy_hse06_eV": 4.57, "electron_affinity_hse06_eV": 3.69, "gap_at_face_eV": 0.66, "tensile_surface_stress_averaged_over_directions_N_per_m": 0.1, "outer_atoms_move_out_from_slab_middle_A": {"As": -0.14}}, "ground_state": {"method": "r²SCAN+rVV10", "program": "dft", "energy_above_hull_meV_per_atom": 0, "magnetic_order": "none"}, "notes_on_the_results": {"notes": ["The remaining notes are on the crystal's structure and ground state.", "Learned potentials relaxed some other structures of this formula and put them higher, and DFT didn't calculate them, so one may still be lower.", "At its size, the gap in r²SCAN+rVV10 is typically 20 to 40% too narrow, by our tests, and can be under half the real one."]}, "run_times": {"this_property": ["The learned potential PET-OMat, first guess at the structure, which DFT may not use (18 atoms): 7 s on 4 vCPUs (Intel Xeon).", "The learned potential PET-OMat, screening and relaxations of candidate slabs, 4 runs: from 32 s (at most 128 atoms, 1 face) to 7.4 min (at most 128 atoms, 13 faces) on 16 vCPUs (AMD EPYC), summing to 11 min.", "r²SCAN+rVV10 relaxation in a fixed cell, 6 runs (cell with vacuum): from 18 s (18 atoms, 24 k-points, 4 steps) to 2.3 min (108 atoms, 6 k-points, 4 steps) on 16 vCPUs (AMD EPYC), summing to 6.7 min.", "r²SCAN+rVV10 single point, 10 runs: from 11 s (18 atoms, 105 k-points) to 2.7 min (108 atoms, 8 k-points, cell with vacuum) on 16 vCPUs (AMD EPYC), summing to 7.8 min.", "r²SCAN+rVV10 single point, 2 runs (18 atoms, cell with vacuum): 24 s (12 k-points) and 46 s (35 k-points) on 4 vCPUs (AMD EPYC).", "r²SCAN+rVV10 single point with band energies, 3 runs (cell with vacuum): from 77 s (36 atoms, 35 k-points, bands at 26 k-points) to 6.1 min (108 atoms, 8 k-points, bands at 14 k-points) on 16 vCPUs (AMD EPYC), summing to 9.5 min.", "r²SCAN+rVV10 single point with band energies, 2 runs (18 atoms, bands at 1 k-point): 21 s (32 k-points) and 28 s (64 k-points) on 4 vCPUs (AMD EPYC).", "HSE06 single point with band energies (18 atoms, 32 k-points, bands at 1 k-point): 25 s on 32 vCPUs (AMD EPYC).", "HSE06 single point, 3 runs (cell with vacuum): from 42 s (18 atoms, 12 k-points) to 2.4 min (72 atoms, 2 k-points) on 16 vCPUs (AMD EPYC), summing to 5.1 min.", "Together these used 11 vCPU-hours.", "These runs were for 3 cuts of its faces together."]}}